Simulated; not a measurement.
{"formula": "K2U3O8(TeO3)2", "space_group": "P-1", "property": "infrared spectrum", "method": {"name": "r²SCAN, from the harmonic vibrations at Γ and the Born charges", "program": "dft", "known_error": "In our tests of r²SCAN on 200 measured infrared and Raman lines of 41 crystals, half of the frequencies were within 1.6% and nine in ten within 7%, soft ones worst, but no intensity was compared with a measurement."}, "notes": ["By symmetry, the optical modes are 30Ag, seen in Raman spectra alone; and 30Au, seen in infrared spectra alone.", "Only a few kinds of bond are examined in naming a mode's motion, so it may also stretch others.", "The lines are at their harmonic, transverse frequencies. Stability away from Γ wasn't calculated. Intensities are areas, averaged over directions and for a mole of the formula as it's written. A relative one has the largest as 100, and is null where symmetry forbids the line. Only the main shares of the kinetic energy are given.", "In our test on UO₂F₂, two programs' U–O stretches differed by 5 to 7%.", "The values leave out spin–orbit coupling.", "The remaining notes are on the crystal's structure and ground state.", "Where empty 5f levels set the gap, that in r²SCAN can be far narrower than a hybrid functional's, and we haven't tested it against measurement.", "With spin–orbit coupling a gap in r²SCAN is usually too narrow, so it needn't be nearer the real one than the gap without."], "caution": "Some of these results are doubtful; see the notes after them.", "values": {"infrared_active_lines": 30, "strongest_line_cm-1": 827, "its_intensity_km_per_mol": 1888, "total_intensity_km_per_mol": 17178, "highest_polar_longitudinal_frequency_cm-1": 907, "lines": [{"frequency_cm-1": 38, "symmetry": "Au", "relative_intensity": 7, "raman_active": false, "kinetic_energy": "U 51%, O 42%"}, {"frequency_cm-1": 60, "symmetry": "Au", "relative_intensity": 0, "raman_active": false, "kinetic_energy": "U 41%, O 26%, Te 23%"}, {"frequency_cm-1": 64, "symmetry": "Ag", "relative_intensity": null, "raman_active": true, "kinetic_energy": "O 40%, U 32%, Te 17%"}, {"frequency_cm-1": 70, "symmetry": "Ag", "relative_intensity": null, "raman_active": true, "kinetic_energy": "U 55%, Te 21%, O 19%"}, {"frequency_cm-1": 84, "symmetry": "Ag", "relative_intensity": null, "raman_active": true, "kinetic_energy": "Te 40%, O 39%, K 16%"}, {"frequency_cm-1": 90, "symmetry": "Ag", "relative_intensity": null, "raman_active": true, "kinetic_energy": "O 52%, U 25%, K 19%"}, {"frequency_cm-1": 98, "symmetry": "Au", "relative_intensity": 4, "raman_active": false, "kinetic_energy": "U 40%, O 28%, Te 28%"}, {"frequency_cm-1": 104, "symmetry": "Ag", "relative_intensity": null, "raman_active": true, "kinetic_energy": "K 45%, O 31%, Te 18%"}, {"frequency_cm-1": 106, "symmetry": "Au", "relative_intensity": 5, "raman_active": false, "kinetic_energy": "K 37%, U 32%, O 19%"}, {"frequency_cm-1": 112, "symmetry": "Au", "relative_intensity": 5, "raman_active": false, "kinetic_energy": "K 74%, O 15%"}, {"frequency_cm-1": 116, "symmetry": "Ag", "relative_intensity": null, "raman_active": true, "kinetic_energy": "K 49%, O 23%, Te 17%"}, {"frequency_cm-1": 117, "symmetry": "Au", "relative_intensity": 1, "raman_active": false, "kinetic_energy": "K 54%, U 28%"}, {"frequency_cm-1": 123, "symmetry": "Ag", "relative_intensity": null, "raman_active": true, "kinetic_energy": "U 39%, K 35%, O 21%"}, {"frequency_cm-1": 124, "symmetry": "Au", "relative_intensity": 6, "raman_active": false, "kinetic_energy": "K 50%, U 20%, Te 15%"}, {"frequency_cm-1": 125, "symmetry": "Au", "relative_intensity": 3, "raman_active": false, "kinetic_energy": "O 42%, K 34%, Te 16%"}, {"frequency_cm-1": 125, "symmetry": "Ag", "relative_intensity": null, "raman_active": true, "kinetic_energy": "K 51%, O 21%"}, {"frequency_cm-1": 143, "symmetry": "Ag", "relative_intensity": null, "raman_active": true, "kinetic_energy": "O 29%, U 25%, K 23%"}, {"frequency_cm-1": 150, "symmetry": "Ag", "relative_intensity": null, "raman_active": true, "kinetic_energy": "O 45%, Te 24%, U 18%"}, {"frequency_cm-1": 152, "symmetry": "Au", "relative_intensity": 4, "raman_active": false, "kinetic_energy": "U 39%, O 35%, Te 24%"}, {"frequency_cm-1": 157, "symmetry": "Ag", "relative_intensity": null, "raman_active": true, "kinetic_energy": "O 59%, K 19%"}, {"frequency_cm-1": 168, "symmetry": "Au", "relative_intensity": 12, "raman_active": false, "kinetic_energy": "O 37%, U 36%, Te 24%"}, {"frequency_cm-1": 170, "symmetry": "Au", "relative_intensity": 15, "raman_active": false, "kinetic_energy": "O 75%"}, {"frequency_cm-1": 179, "symmetry": "Ag", "relative_intensity": null, "raman_active": true, "kinetic_energy": "O 65%"}, {"frequency_cm-1": 199, "symmetry": "Au", "relative_intensity": 15, "raman_active": false, "kinetic_energy": "O 81%"}, {"frequency_cm-1": 206, "symmetry": "Ag", "relative_intensity": null, "raman_active": true, "kinetic_energy": "O 69%, Te 27%"}, {"frequency_cm-1": 214, "symmetry": "Au", "relative_intensity": 9, "raman_active": false, "kinetic_energy": "O 75%, Te 22%"}, {"frequency_cm-1": 216, "symmetry": "Ag", "relative_intensity": null, "raman_active": true, "kinetic_energy": "O 80%, Te 16%"}, {"frequency_cm-1": 220, "symmetry": "Au", "relative_intensity": 12, "raman_active": false, "kinetic_energy": "O 91%"}, {"frequency_cm-1": 239, "symmetry": "Ag", "relative_intensity": null, "raman_active": true, "kinetic_energy": "O 99%"}, {"frequency_cm-1": 248, "symmetry": "Au", "relative_intensity": 5, "raman_active": false, "kinetic_energy": "O 73%, U 20%"}, {"frequency_cm-1": 258, "symmetry": "Au", "relative_intensity": 65, "raman_active": false, "kinetic_energy": "O 89%"}, {"frequency_cm-1": 261, "symmetry": "Ag", "relative_intensity": null, "raman_active": true, "kinetic_energy": "O 90%"}, {"frequency_cm-1": 265, "symmetry": "Au", "relative_intensity": 57, "raman_active": false, "kinetic_energy": "O 89%"}, {"frequency_cm-1": 267, "symmetry": "Ag", "relative_intensity": null, "raman_active": true, "kinetic_energy": "O 89%"}, {"frequency_cm-1": 271, "symmetry": "Au", "relative_intensity": 6, "raman_active": false, "kinetic_energy": "O 87%"}, {"frequency_cm-1": 280, "symmetry": "Ag", "relative_intensity": null, "raman_active": true, "kinetic_energy": "O 86%"}, {"frequency_cm-1": 294, "symmetry": "Au", "relative_intensity": 9, "raman_active": false, "kinetic_energy": "O 89%"}, {"frequency_cm-1": 313, "symmetry": "Ag", "relative_intensity": null, "raman_active": true, "kinetic_energy": "O 99%"}, {"frequency_cm-1": 319, "symmetry": "Au", "relative_intensity": 9, "raman_active": false, "kinetic_energy": "O 91%"}, {"frequency_cm-1": 347, "symmetry": "Au", "relative_intensity": 95, "raman_active": false, "kinetic_energy": "O 99%"}, {"frequency_cm-1": 351, "symmetry": "Ag", "relative_intensity": null, "raman_active": true, "kinetic_energy": "O 96%"}, {"frequency_cm-1": 359, "symmetry": "Ag", "relative_intensity": null, "raman_active": true, "kinetic_energy": "O 93%"}, {"frequency_cm-1": 378, "symmetry": "Ag", "relative_intensity": null, "raman_active": true, "kinetic_energy": "O 96%"}, {"frequency_cm-1": 384, "symmetry": "Au", "relative_intensity": 68, "raman_active": false, "kinetic_energy": "O 88%"}, {"frequency_cm-1": 432, "symmetry": "Au", "relative_intensity": 36, "raman_active": false, "kinetic_energy": "O 97%"}, {"frequency_cm-1": 444, "symmetry": "Ag", "relative_intensity": null, "raman_active": true, "kinetic_energy": "O 97%"}, {"frequency_cm-1": 453, "symmetry": "Au", "relative_intensity": 72, "raman_active": false, "kinetic_energy": "O 97%"}, {"frequency_cm-1": 538, "symmetry": "Ag", "relative_intensity": null, "raman_active": true, "kinetic_energy": "O 98%"}, {"frequency_cm-1": 646, "symmetry": "Ag", "relative_intensity": null, "raman_active": true, "kinetic_energy": "O 89%", "motion": "stretches Te–O"}, {"frequency_cm-1": 649, "symmetry": "Au", "relative_intensity": 82, "raman_active": false, "kinetic_energy": "O 93%", "motion": "stretches Te–O"}, {"frequency_cm-1": 658, "symmetry": "Au", "relative_intensity": 83, "raman_active": false, "kinetic_energy": "O 91%", "motion": "stretches Te–O"}, {"frequency_cm-1": 671, "symmetry": "Ag", "relative_intensity": null, "raman_active": true, "kinetic_energy": "O 94%", "motion": "stretches Te–O"}, {"frequency_cm-1": 735, "symmetry": "Ag", "relative_intensity": null, "raman_active": true, "kinetic_energy": "O 97%"}, {"frequency_cm-1": 763, "symmetry": "Au", "relative_intensity": 28, "raman_active": false, "kinetic_energy": "O 95%"}, {"frequency_cm-1": 786, "symmetry": "Ag", "relative_intensity": null, "raman_active": true, "kinetic_energy": "O 99%", "motion": "stretches U–O"}, {"frequency_cm-1": 793, "symmetry": "Au", "relative_intensity": 64, "raman_active": false, "kinetic_energy": "O 95%", "motion": "stretches Te–O and U–O"}, {"frequency_cm-1": 822, "symmetry": "Au", "relative_intensity": 34, "raman_active": false, "kinetic_energy": "O 89%", "motion": "stretches U–O"}, {"frequency_cm-1": 823, "symmetry": "Ag", "relative_intensity": null, "raman_active": true, "kinetic_energy": "O 94%", "motion": "stretches U–O"}, {"frequency_cm-1": 827, "symmetry": "Au", "relative_intensity": 100, "raman_active": false, "kinetic_energy": "O 88%", "motion": "stretches U–O"}, {"frequency_cm-1": 833, "symmetry": "Ag", "relative_intensity": null, "raman_active": true, "kinetic_energy": "O 91%", "motion": "stretches U–O"}]}, "structure": {"cell": {"a": 6.918, "b": 7.005, "c": 7.995, "alpha": 101.92, "beta": 104.01, "gamma": 99.18}, "sites": [["K", "2i", 0.3973, 0.704, 0.8398], ["U", "1a", 0, 0, 0], ["U", "2i", 0.1673, 0.6015, 0.2377], ["Te", "2i", 0.3168, 0.1616, 0.4863], ["O", "2i", 0.0095, 0.681, 0.9758], ["O", "2i", 0.0513, 0.3971, 0.675], ["O", "2i", 0.1908, 0.9606, 0.2715], ["O", "2i", 0.2344, 0.0354, 0.933], ["O", "2i", 0.2637, 0.3575, 0.3646], ["O", "2i", 0.397, 0.6105, 0.1611], ["O", "2i", 0.4093, 0.8082, 0.5184]], "relaxed_in": "r²SCAN", "starting_structure": "a measured one from the Crystallography Open Database"}, "ground_state": {"method": "r²SCAN", "program": "dft", "energy_above_hull_meV_per_atom": 0, "magnetic_order": "none"}, "notes_on_the_results": {"notes": ["The second strongest line, at 347 cm⁻¹, is 95% as strong as the strongest, so a small error could make them change places.", "The Born charges, as means over directions and each element's atoms, are 1.27 for K, 5.82 for U, 3.81 for Te and −1.97 for O. A line's dipole needn't follow from the mean Born charges, since their principal values run from 4.32 to 7.24 for U, from 2.24 to 4.98 for Te and from −4.94 to −0.45 for O."]}, "run_times": {"this_property": ["r²SCAN DFPT Γ-point phonons, permittivity and Born charges with their ground state (21 atoms, 48 k-points, 4×4×4 k-mesh for the field's response in a reduced basis): 64 min on 16 vCPUs (Intel Xeon)."]}}